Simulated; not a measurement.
{"formula": "EuZn2Sn2", "space_group": "P2_1/m", "property": "altermagnetism and spin splitting", "method": {"name": "r²SCAN", "program": "dft", "known_error": "Its classing of a given order agreed with a second analysis for all 137 antiferromagnets in our tests, so it is as sure as the calculated order and structure."}, "notes": ["These values belong to the calculated collinear order, which may well not be the real one, and another order would have others.", "The values leave out spin–orbit coupling.", "The remaining notes are on the crystal's structure and ground state.", "r²SCAN puts Eu's filled 4f levels too high, which narrows the gap of a compound of divalent Eu or closes it, and its volume can be 5% too small.", "r²SCAN can choose the wrong magnetic order in a metal."], "caution": "The crystal's structure or ground state is in some doubt; see the notes after the results.", "values": {"is_altermagnet": false, "largest_spin_moment_within_a_sphere_μB": 6.92}, "structure": {"cell": {"a": 4.664, "b": 4.506, "c": 11.212, "beta": 90.95}, "sites": [["Eu", "2e", 0.2264, 0.25, 0.2474], ["Zn", "2e", 0.2501, 0.25, 0.6386], ["Zn", "2e", 0.7987, 0.25, 0.9978], ["Sn", "2e", 0.2976, 0.25, 0.8694], ["Sn", "2e", 0.7471, 0.25, 0.5032]], "relaxed_in": "r²SCAN", "starting_structure": "a calculated one from the Materials Project"}, "ground_state": {"method": "r²SCAN", "program": "dft", "energy_above_hull_meV_per_atom": 11, "magnetic_order": "antiferromagnetic", "kind_of_order_is_decided_in_this_method": false}, "notes_on_the_results": {"notes": ["In the calculated order, spins are parallel out to 6.32 Å, and opposed in 1/3 of the Eu–Eu pairs at 6.48 Å and in none at 6.54 Å. The real crystal's pattern can be another.", "It isn't an altermagnet, since a translation takes one spin's atoms to the other's, which makes the two spins' bands the same at every k-point. None of the orders that were searched is one.", "The remaining notes are on the crystal's structure and ground state.", "The magnetic order is undecided, since the lowest states are too close to rank with confidence."]}}